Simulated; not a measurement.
{"material": "amorphous Ta₈₁Hf₁₁Ga₈ oxide", "family": "optical oxide films and glasses", "design": {"base": "Ta", "second": "Ga", "second_percent": 8, "third": "Hf", "third_percent": 11, "fourth": null, "fourth_percent": 0}, "nominal_atomic_percent": {"Ga": 2.38, "Hf": 3.27, "O": 70.28, "Ta": 24.07}, "method": "One cell of this glass, which learned potentials quenched from the melt and DFT then relaxed. One cell's values scatter about the glass's. Springs kept the hot anions from pairing. So fast a quench leaves more disorder than a real glass has, and the composition may really crystallise or unmix. VASP then calculated the cells in r²SCAN+rVV10 at one k-point, without spin. A cell counts as relaxed if no force is over 0.15 eV/Å. A learned potential proposes how the ions follow a strain or a field, and directions in which it slides are pinned. That can leave one cell's modulus a fifth too high. The moduli are Voigt's averages, an upper bound. Neighbours are counted within 1.32 times the cation's usual distance to its three nearest anions, and their means are over the cations. The mean bond length averages each kind of bond's median. The formation energy is from the elements' crystals and molecules, whose runs had their own cutoff and k-meshes, with no correction. The electrons' responses are plain r²SCAN's. The spectrum is of independent electrons on a finer mesh, with the empty bands raised by HSE06's shift. Tauc's line is fitted where α is 30,000 to 200,000 per cm, and no gap is given where it ends well below the cells' lowest transitions. The index is at 633 nm, from ε∞ in a finite field, with that spectrum's dispersion.", "check_against_measurements": {"summary": "Against measurements on dense films and bulk glasses of oxides and oxynitrides, this method's mean error, and its root-mean-square error in a change, were: density 1% low and 5% (45 cases); Young's modulus 18% low and 21% (29 cases); index 1% high and 3% (34 cases); dielectric constant κ 3% low and 37% (76 cases); Tauc gap 13% low and 23% (31 cases, and 1 with no value). Over amorphous materials of all sorts, they were 1% high and 2% for 50 bond lengths, and 1% high and 13% for 53 coordination numbers. No formation energy or thermal conductivity was compared.", "properties": {"density": {"bar": "met", "least_change_taken_as_resolved": "12%"}, "Young's modulus": {"bar": "missed, with an error in a change of 21% (23% among films), against a bar of 11% and 64% for predicting no change", "least_change_taken_as_resolved": "26%"}, "refractive index": {"bar": "missed, with an error in a change of 4.1% among films, against a bar of 3.5% and 19% for predicting no change", "least_change_taken_as_resolved": "7%"}, "dielectric constant κ": {"bar": "missed, with an error in a change of 37% (45% among films), against a bar of 15% and 90% for predicting no change", "least_change_taken_as_resolved": "57%"}, "Tauc gap": {"bar": "missed, with an error in a change of 23%, against a bar of 9% and 39% for predicting no change", "least_change_taken_as_resolved": "26%"}, "mean bond length": {"bar": "missed, with an error in a change of 2.7% among films, against a bar of 2% and 22% for predicting no change", "least_change_taken_as_resolved": "4%"}, "mean coordination number": {"bar": "missed, with an error in a change of 13% (15% among films), against a bar of 10% and 69% for predicting no change", "least_change_taken_as_resolved": "17%"}}}, "atoms_in_the_cell": {"Ga": 3, "Hf": 3, "O": 68, "Ta": 23}, "density_g_per_cm3": 7.364, "youngs_modulus_gpa": 87.11, "mean_coordination": 5.586, "mean_bond_length_angstrom": 1.959, "formation_energy_ev_per_atom": -3.005, "static_dielectric_constant": 18.425, "refractive_index": 2.06, "tauc_gap_ev": 4.884, "bulk_modulus_gpa": 70.509, "shear_modulus_gpa": 33.657, "electronic_dielectric_constant": 4.08, "hse06_gap_between_levels_at_gamma_ev": 5.049, "failures": [], "structure_from_the_learned_potential": {"cubic_cell_side_angstrom": 11.09, "positions_angstrom": {"Ga": [[1.842, 1.865, 3.432], [6.972, 3.477, 10.0], [6.457, 9.934, 9.931]], "Hf": [[6.387, 0.892, 7.872], [8.42, 9.461, 6.93], [3.132, 11.065, 5.662]], "O": [[0.534, 1.512, 10.516], [10.358, 8.766, 5.999], [7.112, 1.18, 2.543], [3.688, 3.468, 7.047], [5.677, 2.861, 8.73], [8.088, 9.204, 4.936], [2.676, 8.218, 1.501], [5.843, 6.126, 2.917], [10.226, 6.232, 0.58], [8.166, 5.207, 2.0], [5.697, 3.613, 4.135], [5.115, 11.074, 9.319], [7.678, 10.449, 8.617], [0.993, 10.714, 5.881], [6.651, 10.38, 0.553], [9.425, 2.222, 1.167], [2.958, 4.449, 0.52], [10.906, 6.049, 4.639], [7.826, 5.421, 4.748], [9.085, 7.762, 9.542], [6.825, 1.916, 6.225], [0.375, 3.868, 0.367], [9.412, 10.611, 3.11], [8.509, 2.366, 4.223], [7.629, 1.707, 9.643], [0.028, 1.649, 3.432], [2.301, 10.435, 9.86], [0.189, 8.799, 10.87], [10.233, 4.25, 2.825], [9.285, 7.557, 3.159], [6.474, 10.204, 6.529], [0.133, 2.509, 6.186], [7.368, 6.766, 0.044], [4.105, 9.445, 5.005], [3.265, 1.866, 10.015], [9.336, 0.181, 6.379], [4.434, 0.769, 7.079], [5.931, 4.998, 6.541], [0.625, 9.064, 3.35], [1.607, 5.124, 6.722], [9.612, 11.046, 10.614], [2.04, 6.047, 2.75], [5.426, 0.467, 4.201], [3.696, 5.751, 8.607], [1.679, 3.979, 4.533], [0.937, 7.708, 8.355], [10.889, 5.597, 8.998], [10.113, 1.838, 8.474], [6.158, 3.977, 0.473], [1.779, 3.81, 9.16], [3.766, 5.749, 4.862], [5.975, 8.248, 9.437], [6.619, 5.23, 9.062], [1.96, 1.41, 7.561], [1.733, 6.517, 10.503], [4.64, 6.474, 0.645], [1.808, 7.643, 5.671], [4.012, 10.612, 1.763], [6.229, 9.233, 3.032], [2.758, 9.86, 7.38], [8.821, 3.823, 10.446], [2.397, 0.014, 3.692], [2.316, 2.186, 1.731], [0.089, 10.36, 8.354], [1.059, 10.763, 1.163], [7.776, 7.612, 7.413], [2.788, 1.959, 5.046], [5.924, 7.422, 5.309]], "Ta": [[1.929, 3.154, 6.318], [1.149, 8.875, 6.901], [1.704, 5.527, 8.63], [10.743, 7.149, 10.109], [2.024, 2.856, 0.031], [9.252, 5.696, 3.682], [9.818, 4.405, 0.961], [5.622, 5.593, 4.714], [10.926, 0.823, 7.021], [5.954, 9.22, 4.953], [2.823, 6.328, 0.978], [2.149, 9.855, 2.271], [3.311, 0.471, 8.755], [5.822, 10.802, 2.152], [9.402, 1.408, 2.898], [9.954, 9.044, 4.065], [4.944, 4.471, 7.968], [1.754, 5.895, 4.616], [9.469, 1.77, 10.215], [0.441, 10.586, 10.347], [7.307, 7.031, 9.143], [6.377, 5.691, 1.152], [6.585, 2.02, 4.386]]}}, "structure_relaxed_by_dft": {"cubic_cell_side_angstrom": 11.057, "positions_angstrom": {"Ga": [[1.834, 2.0, 3.461], [6.919, 3.421, 9.995], [6.476, 9.895, 9.924]], "Hf": [[6.387, 0.878, 7.846], [8.412, 9.388, 6.924], [3.121, 11.045, 5.639]], "O": [[0.547, 1.495, 10.448], [10.325, 8.719, 5.996], [7.129, 1.201, 2.553], [3.694, 3.453, 7.041], [5.638, 2.822, 8.716], [8.063, 9.132, 4.927], [2.675, 8.214, 1.514], [5.798, 6.113, 2.899], [10.192, 6.216, 0.587], [8.138, 5.185, 2.0], [5.669, 3.62, 4.121], [5.122, 11.019, 9.299], [7.687, 10.381, 8.591], [0.988, 10.664, 5.85], [6.663, 10.372, 0.571], [9.399, 2.22, 1.165], [2.954, 4.459, 0.488], [10.867, 6.03, 4.637], [7.776, 5.426, 4.737], [9.053, 7.774, 9.486], [6.81, 1.94, 6.226], [0.349, 3.835, 0.311], [9.372, 10.579, 3.121], [8.5, 2.401, 4.243], [7.611, 1.669, 9.596], [0.03, 1.648, 3.428], [2.301, 10.363, 9.841], [0.202, 8.759, 10.855], [10.219, 4.227, 2.82], [9.258, 7.526, 3.111], [6.475, 10.179, 6.511], [0.135, 2.489, 6.159], [7.378, 6.766, 0.056], [4.07, 9.423, 4.957], [3.264, 1.839, 9.986], [9.292, 0.156, 6.337], [4.436, 0.752, 7.06], [5.916, 4.993, 6.547], [0.635, 9.053, 3.361], [1.595, 5.101, 6.668], [9.582, 11.016, 10.576], [2.027, 6.017, 2.719], [5.445, 0.451, 4.198], [3.669, 5.772, 8.561], [1.666, 3.92, 4.489], [0.927, 7.668, 8.324], [10.835, 5.573, 8.957], [10.073, 1.837, 8.426], [6.111, 3.948, 0.507], [1.77, 3.795, 9.086], [3.743, 5.707, 4.849], [5.935, 8.223, 9.407], [6.569, 5.203, 9.087], [1.968, 1.38, 7.528], [1.713, 6.503, 10.455], [4.64, 6.478, 0.58], [1.811, 7.605, 5.635], [4.001, 10.609, 1.768], [6.213, 9.19, 3.011], [2.759, 9.822, 7.362], [8.761, 3.806, 10.423], [2.376, 0.086, 3.684], [2.295, 2.216, 1.723], [0.084, 10.309, 8.321], [1.029, 10.752, 1.173], [7.733, 7.543, 7.377], [2.831, 1.973, 5.067], [5.873, 7.41, 5.307]], "Ta": [[1.938, 3.128, 6.342], [1.149, 8.843, 6.867], [1.69, 5.534, 8.579], [10.7, 7.128, 10.073], [2.028, 2.862, 0.01], [9.224, 5.678, 3.68], [9.775, 4.388, 0.963], [5.619, 5.583, 4.712], [10.879, 0.809, 6.992], [5.931, 9.211, 4.93], [2.821, 6.349, 0.954], [2.135, 9.864, 2.293], [3.324, 0.431, 8.728], [5.811, 10.787, 2.161], [9.367, 1.414, 2.904], [9.909, 9.001, 4.054], [4.93, 4.471, 7.978], [1.764, 5.855, 4.59], [9.462, 1.777, 10.183], [0.449, 10.546, 10.318], [7.273, 7.007, 9.123], [6.35, 5.682, 1.141], [6.583, 2.042, 4.387]]}}, "run_times": ["melt and quench on the learned potential PET-MAD-S 1.6 (with VASP's single points, to correct its pressure), 6 runs (97 to 101 atoms): 8,850 to 13,060 s each on 4 vCPUs (AMD EPYC).", "r²SCAN+rVV10 relaxation in VASP, 6 runs (97 to 101 atoms): 904 to 2,424 s each on 16 vCPUs (AMD EPYC, Intel Xeon).", "r²SCAN response to a field in VASP, 4 runs (97 to 101 atoms): 1,133 to 2,930 s each on 16 vCPUs (AMD EPYC, Intel Xeon).", "r²SCAN+rVV10 force constants in VASP, 4 runs (97 to 101 atoms): 835 to 2,163 s each on 16 vCPUs (AMD EPYC, Intel Xeon).", "r²SCAN+rVV10 elastic constants in VASP, 6 runs (97 to 101 atoms): 1,617 to 3,131 s each on 16 vCPUs (AMD EPYC, Intel Xeon).", "HSE06 levels in VASP, 4 runs (97 to 101 atoms): 256 to 445 s each on 16 vCPUs (AMD EPYC, Intel Xeon).", "r²SCAN optical spectrum in VASP, 4 runs (97 to 101 atoms): 502 to 1,113 s each on 16 vCPUs (AMD EPYC, Intel Xeon).", "r²SCAN response to a field in VASP (again, by damped steps, as the Born charges had missed their sum rule) (101 atoms): 4,214 s on 16 vCPUs (AMD EPYC)."]}